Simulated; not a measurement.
{"formula": "WMo2Te2Se2S2", "space_group": "P3m1", "property": "band gap", "method": {"name": "HSE06, without phonons or spin–orbit coupling, but for the values that name the coupling", "program": "dft", "known_error": "In our tests on 27 semiconductors to which it gave under 1 eV, HSE06 missed the measured gap by 0.2 eV on average."}, "notes": ["The change that spin–orbit coupling makes to the gap is from HSE06 made self-consistent with it."], "caution": "Some of these results are doubtful; see the notes after them.", "structure": {"cell": {"a": 3.324, "c": 20.596}, "sites": [["W", "1a", 0, 0, 0], ["Mo", "1b", "1/3", "2/3", 0.3074], ["Mo", "1b", "1/3", "2/3", 0.6738], ["Te", "1a", 0, 0, 0.5825], ["Te", "1a", 0, 0, 0.7652], ["Se", "1a", 0, 0, 0.2272], ["Se", "1a", 0, 0, 0.3876], ["S", "1b", "1/3", "2/3", 0.0735], ["S", "1b", "1/3", "2/3", 0.9265]], "relaxed_in": "r²SCAN+rVV10", "starting_structure": "a calculated one from the Alexandria database"}, "values": {"band_gap_eV": 0.14, "gap_type": "indirect", "valence_top_at": "L", "conduction_bottom_at": "K", "least_direct_gap_eV": 0.44, "least_direct_gap_at": "H", "band_gap_with_spin_orbit_eV": 0.12, "least_direct_gap_with_spin_orbit_eV": 0.26}, "ground_state": {"method": "r²SCAN+rVV10", "program": "dft", "energy_above_hull_meV_per_atom": 70, "band_gap_eV": 0.0, "band_gap_with_spin_orbit_eV": 0.0, "magnetic_order": "none"}, "notes_on_the_results": {"notes": ["In so narrow a gap the coupling may have inverted the bands, which this calculation doesn't check.", "The remaining notes are on the crystal's structure and ground state.", "The ground state's bands, in r²SCAN+rVV10, touch or overlap only slightly, and that functional can close a real gap."]}, "run_times": {"this_property": ["HSE06 single point with band energies, 2 runs (9 atoms, 144 k-points, bands at 3 k-points): 59 to 72 s each on 16 vCPUs (AMD EPYC).", "HSE06 single point (9 atoms, 144 k-points): 33 s on 16 vCPUs (AMD EPYC).", "HSE06+SOC single point with band energies, 2 runs (9 atoms, 144 k-points): 4.9 min (bands at 3 k-points) and 5.4 min (bands at 2 k-points) on 32 vCPUs (AMD EPYC).", "Together these used 6.2 vCPU-hours."]}}